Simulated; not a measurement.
{"formula": "Ag2Cr2GeS6", "space_group": "C2/m", "property": "orbital make-up of the electronic states", "method": {"name": "r²SCAN, with Löwdin's projections of the states", "program": "our DFT code", "known_error": "In our tests on 61 crystals, our DFT code and VASP agreed within 0.05 eV on a centre and 1 point on a share nine times in ten, but another choice of orbitals often changes a share by 10 to 60% of itself, and typically moves a centre by 0.1 eV, or by 0.3 for an early metal's d and 0.7 for a metal's p."}, "notes": ["Our DFT code projects the states on free atoms' orbitals, made orthogonal by Löwdin's method, and our own script averages over energy, so counts and shares are approximate.", "A shell's centre is the mean energy of the middle 80% of its filled states, over all its element's atoms, and its marks are the means around their 10% and 90% points. Its count includes its share of the bonds, so a formally empty shell has one too.", "Energies are from the valence-band top, and states are counted down to −12 eV, or −17 for Cr 3d, Ge 4s, Ge 4p and S 3p. A shell may have gaps between its marks, so its centre is a mean and needn't be a level. Weight in a distant band can pull a mark far out, and the centre too.", "The shares of the highest filled and the lowest empty state are means over any states that are degenerate with them. Those within 0.3 eV can differ, since a flatter band nearby can outweigh that state.", "The rest of the states lies in shells that aren't named, such as most elements' outer s, or in no orbital, as between the atoms. Most metals' empty p shells aren't projected on, so their neighbours' counts and shares take in part of that weight.", "The remaining notes are on the crystal's structure and ground state.", "r²SCAN can choose the wrong magnetic order, or give one to a crystal that really has none."], "caution": "The crystal's structure or ground state is in some doubt; see the notes after the results.", "structure": {"cell": {"a": 6.087, "b": 10.418, "c": 7.274, "beta": 98.67}, "sites": [["Ag", "4g", 0, 0.1601, 0], ["Cr", "4h", 0, 0.3409, 0.5], ["Ge", "2c", 0, 0, 0.5], ["S", "4i", 0.3583, 0, 0.6863], ["S", "8j", 0.1359, 0.1687, 0.3215]], "relaxed_in": "r²SCAN", "starting_structure": "a calculated one from the Alexandria database"}, "values": {"filled_shells": {"Ag 4d": {"electrons_per_atom": 9.8, "centre_eV": -3.41, "lower_mark_eV": -4.7, "upper_mark_eV": -2.2}, "Cr 3d": {"electrons_per_atom": 4.7, "centre_eV": -2.0, "lower_mark_eV": -5.3, "upper_mark_eV": -0.6}, "Ge 4s": {"electrons_per_atom": 1.3, "centre_eV": -9.29, "lower_mark_eV": -14.5, "upper_mark_eV": -4.3}, "Ge 4p": {"electrons_per_atom": 2.2, "centre_eV": null, "lower_mark_eV": null, "upper_mark_eV": -2.1}, "S 3p": {"electrons_per_atom": 4.7, "centre_eV": -2.82, "lower_mark_eV": -5.5, "upper_mark_eV": -0.7}}, "shares_within_0.3_eV_of_the_valence_band_top_percent": {"S 3p": 68, "Cr 3d": 24, "Ag 4d": 3, "Ge 4p": 1, "the rest": 4}, "shares_within_0.3_eV_of_the_conduction_band_bottom_percent": {"Cr 3d": 35, "S 3p": 33, "Ge 4s": 19, "Ag 4d": 1, "Ge 4p": 1, "the rest": 12}, "shares_of_the_highest_filled_state_percent": {"S 3p": 82, "Cr 3d": 9, "Ag 4d": 4, "Ge 4p": 2, "the rest": 3}, "shares_of_the_lowest_empty_state_percent": {"Cr 3d": 34, "S 3p": 32, "Ge 4s": 21, "Ge 4p": 1, "Ag 4d": 1, "the rest": 10}}, "ground_state": {"method": "r²SCAN", "program": "our DFT code", "energy_above_hull_meV_per_atom": 38, "magnetic_order": "antiferromagnetic"}, "notes_on_the_results": {"notes": ["Part of Ge 4p lies far down, among the s bands, which pull its lower mark down to −13.2 eV, and can pull its centre too, which comes out at −6.75 eV, so neither is given as a value.", "The remaining notes are on the crystal's structure and ground state.", "Without a U, the gap in r²SCAN of a compound with moments on an open d shell can be several times too narrow."]}, "run_times": {"this_property": ["Our DFT code, r²SCAN single point with density of states (22 atoms, 45 k-points, 490-point k-mesh for the density of states, spin-polarised): 2.1 min on 16 vCPUs (AMD EPYC)."]}}